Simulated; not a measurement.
{"property": "binding of a point defect to a dislocation", "host": "AlSb", "host_structure": "zinc-blende", "dislocation": "90° Shockley partial", "burgers_vector": "1/6⟨112⟩, 2.52 Å long", "line": "⟨110⟩", "glide_plane": "{111}", "core": "Al core", "form": "glide set, with the double-period reconstruction", "defect": "O in place of Sb", "series": ["Substitutes for Sb, and its vacancy, at the 90° Shockley partial (Al core; double period) in AlSb, by defect", "O in place of Sb at the dislocations of AlSb, by dislocation"], "definition": "The defect's energy in the perfect crystal less that at its best place found at the core, each over the same cell without it, so that a positive value means attraction. The defect is defined by the atoms added and removed, and may take any shape. The main value has the Fermi level at the middle of each method's own gap, and on each side the charge that HSE06 makes stable there, among those found. The cores' own bands keep their filling.", "cell": "A periodic cell of 576 atoms, 17.5 Å long along the line, has two straight dislocations of opposite sign, joined by a ribbon of intrinsic stacking fault. Each lies 21 Å from the nearest other, and the cell was strained to cancel its mean stress, except along the line. The two cores are chemically unlike, and can carry opposite charges, which shifts each one's electrostatic potential. One dislocation takes the defect.", "method": "Plane-wave PAW DFT in our DFT code, at 0 K, with no vibrations or spin–orbit coupling. Every run has a cutoff of 330 eV (the middle of its fade, and below the program's default for many elements), with our DFT code's larger frozen core for Sb, and Gaussian smearing of 0.01 eV. r²SCAN relaxed the structures, at its own lattice. The values in HSE06 and a dielectric-dependent r²SCAN hybrid (9.7% exact exchange, which is 1/ε∞ in r²SCAN) are single points on those. Each supercell's energy follows our DFT code's search for lower electronic states, magnetic ones included. The reference is a perfect supercell of 576 atoms with the same length along the line. Forces are under 0.02 eV/Å, at the k-point (¼, ¼, ¼). Charged cells have Kumagai and Oba's correction, with r²SCAN's static permittivity (a mean of 11.6), and the two cells are aligned by the potential at the atoms farthest from the cores. A charge counts only where our own test finds its carriers bound to the defect, and not spread through the cell or along a core. A carrier that only a hybrid's own relaxation would trap is missed.", "search": "At the core the learned potential PET-MAD made 64 relaxations, from unlike sites and from random leaps. At each charge of the main search another learned potential relaxed 44 starts. DFT relaxed 33 structures: the lowest of those and some sites picked for their strain or bonding, and at other charges its own lowest and some with a bond opened. The perfect crystal was searched likewise, with 15 in DFT.", "known_errors": "This kind of calculation missed its small check against measurements. In Si, r²SCAN binds neutral O 44% and neutral B 90% more strongly than measured, and neutral Au 53% more weakly, though measurements average over sites. A weaker check of sites, mostly against images of nitride alloys, passed with 9 of 10: in eight cases in GaN, AlN and diamond (four from one experiment) r²SCAN puts the solute on the observed side of the core, as its size alone would, and in GaN it picks the dislocation that gathers more Al, but not the one that gathers more Mg. Binding energies in other hosts, and the charge levels, are unchecked. In 15 repeats, a cell with 1.8 times the atoms changed r²SCAN's binding by 0.025 eV (3%) on average, and by up to 0.08 eV (20%) for a charged dopant in GaAs. In 5, a longer line changed it by 0.016 eV (1%) on average. In 29 random cases, two searches from different seeds, one twice as wide and neither with exchanges of atoms, gave main values within 0.05 eV in 25. For a vacancy and an interstitial in SiC they differed by 0.6 and 0.7 eV (19 and 66%). In 6 cases the energy at some charge differed by over 0.1 eV, so the other charges and the levels are less sure. On 67 bindings in 14 semiconductors, r²SCAN in VASP differed by 0.024 eV (2%) on average, and at most by 0.18 eV (43%), for Cu in InP. That leaves out five in which VASP ended in another spin state, and those in which it gave no value. In 58 tests of r²SCAN, PBEsol and RPBE on small cells, these settings gave forces within 0.5% of those at 600 eV with the default cores.", "doubts": ["A charged defect's binding here includes the electrostatic potential of a charged line, which depends on the distance to the other core, and in a real crystal on its screening.", "Some of these results are doubtful; see the notes after them."], "charge": {"at_the_core": 1, "in_the_perfect_crystal": -1}, "binding_energy_eV": {"r²SCAN": 0.9, "HSE06": 1.04, "dielectric-dependent r²SCAN hybrid": 1.02}, "agreement": "All find attraction. They span 0.14 eV, or 14% of their mean size.", "by_charge": {"+3": {"r²SCAN at the core": "3 Al at 1.82–1.85 Å, 0.0 μB, but not stable while the clean core is neutral, so the core itself may hold these carriers", "r²SCAN in the perfect crystal": "not calculated"}, "+2": {"r²SCAN at the core": "3 Al at 1.84–1.85 Å, 1.0 μB, but not stable while the clean core is neutral, so the core itself may hold these carriers", "r²SCAN in the perfect crystal": "not calculated"}, "+1": {"r²SCAN at the core": "3 Al at 1.83–1.89 Å, 0.0 μB", "r²SCAN in the perfect crystal": "3 Al at 1.93 Å, 0.0 μB", "binding_eV": {"r²SCAN": 1.36, "HSE06": 1.36}}, "0": {"r²SCAN at the core": "3 Al at 1.84–1.91 Å, 1.0 μB", "r²SCAN in the perfect crystal": "3 Al at 1.91 Å, 1.0 μB", "binding_eV": {"r²SCAN": 1.13, "HSE06": 1.13}}, "−1": {"r²SCAN at the core": "3 Al at 1.84–1.91 Å, 0.0 μB", "r²SCAN in the perfect crystal": "3 Al at 1.87–1.93 Å, 0.0 μB", "binding_eV": {"r²SCAN": 0.96, "HSE06": 0.97}}, "−2": {"r²SCAN at the core": "not calculated", "r²SCAN in the perfect crystal": "3 Al at 1.81–1.91 Å, 1.0 μB, and metastable, as freeing carriers to a band gains 0.06 eV"}, "−3": {"r²SCAN at the core": "changes the other dislocation's bonds, probably by passing carriers to it", "r²SCAN in the perfect crystal": "leaves electrons in a band"}}, "charge_levels": {"about": "Transitions between the charges that count, in eV above the perfect crystal's valence edge, so with no shallow, hydrogen-like ones. HSE06 has only the charges that r²SCAN makes stable, or nearly so, in or near its gap, at the core or in the crystal. The core's are given only within the window in which the clean core stays neutral, as judged by the clean array's bands and by opening a bond to trap two carriers.", "r²SCAN": {"crystal's_gap": 1.52, "in_the_perfect_crystal": {"+1/−1": 0.53}, "window": [0.31, 0.85], "at_the_core": {"+1/−1": 0.73}, "binding_eV_with_the_Fermi_level_at_the_window's_ends": [1.36, 0.96]}, "HSE06": {"crystal's_gap": 1.79, "in_the_perfect_crystal": {"+1/−1": 0.74}, "window": [0.37, 1.15], "at_the_core": {"+1/−1": 0.93}, "binding_eV_with_the_Fermi_level_at_the_window's_ends": [1.36, 0.97]}}, "by_place": {"about": "r²SCAN's binding at each unlike place that it relaxed, with the charge +1 there and in the perfect crystal.", "columns": ["x from the core's middle (Å)", "y", "the clean site's volume (% over the crystal's)", "nearest atoms", "binding (eV)"], "rows": [[-1.3, 0.0, 2.3, "3 Al at 1.83–1.89 Å", 1.36], [0.5, 2.8, -0.5, "3 Al at 1.86–1.94 Å", 1.34], [1.0, -0.9, 2.0, "3 Al at 1.90–1.92 Å", 1.33], [0.2, -1.4, 2.0, "2 Al at 1.72–1.73 Å", 1.32], [-4.7, 0.0, -2.9, "3 Al at 1.85–1.93 Å", 1.29], [0.3, 3.3, -0.5, "2 Al at 1.74 Å", 1.05], [-1.2, 0.1, 2.3, "3 Al at 1.85–1.98 Å", 1.02], [3.7, 3.6, -3.3, "3 Al at 1.90–1.94 Å", 0.95], [-3.4, -4.5, 7.0, "3 Al at 1.94–1.95 Å", 0.08], [-11.4, -10.8, 0.1, "3 Al at 1.93–1.94 Å", -0.04, "between the dislocations"]]}, "structures_in_r²SCAN": {"about": "Of the main states. Atoms are given in Å from the guest, with z along the line, and at the core y normal to {111}. The crystal's nearest neighbours are 2.68 Å apart. A Löwdin charge depends on its basis, and suits only a comparison of the two places.", "clean_core": {"period_ang": 8.74, "in_8.74_ang_of_line": {"rings_of_3_4_5_or_7_atoms": {"5": 4, "7": 8}, "atoms_without_their_four_usual_neighbours": {"Al bonded to 1 Al and 3 Sb": 4}}, "shortest_and_longest_bonds_ang": {"Al–Sb": [2.62, 2.8], "Al–Al": [2.6, 2.6]}, "least_and_greatest_bond_angle_deg": [91, 136]}, "at_the_core": {"ang_from_the_core's_middle": 1.3, "side": "level with its middle", "clean_site's_Voronoi_volume_percent_over_the_crystal's": 2.3, "clean_site's_neighbours": {"Al": 4}, "electron's_potential_energy_at_the_clean_site_over_the_far_atoms'_eV": 0.44, "nearest_atoms": "3 Al at 1.83–1.89 Å", "ang_off_its_site": 1.02, "host_atoms_that_moved_over_0.3_bonds": 3, "Lowdin_charge_e": -0.82, "moment_added_to_the_cell_muB": 0.0, "charge_correction_eV": 0.07, "atoms": ["O 0.00 0.00 0.00", "Al 1.50 -0.61 0.85", "Al -1.70 0.26 0.65", "Al 0.26 0.53 -1.80", "Sb 1.17 2.98 -1.30", "Sb -3.26 -0.78 -1.22", "Al 1.24 -3.21 1.07", "Al -1.91 0.40 -3.19", "Sb -2.36 2.86 0.87", "Al 0.09 3.84 0.97", "Sb 2.02 -0.71 -3.45", "Sb 1.19 2.52 2.97", "Sb -2.76 -0.71 3.00", "Al 4.03 0.28 0.93", "Al -2.69 -3.41 -1.21", "Sb -1.30 -4.26 0.96"]}, "in_the_perfect_crystal": {"nearest_atoms": "3 Al at 1.87–1.93 Å", "ang_off_its_site": 0.85, "host_atoms_that_moved_over_0.3_bonds": 1, "Lowdin_charge_e": -0.82, "moment_added_to_the_cell_muB": 0.0, "charge_correction_eV": 0.05, "atoms": ["O 0.00 0.00 0.00", "Al 1.60 0.92 0.28", "Al -0.33 -1.82 0.28", "Al -1.56 1.10 -0.33", "Al -1.99 1.41 2.32", "Sb 0.71 -3.12 -1.80", "Sb 3.18 0.37 -1.80", "Sb -0.67 0.47 -3.66", "Sb 0.66 -3.01 2.53", "Sb 3.06 0.38 2.53", "Sb 1.80 3.71 0.46", "Sb -2.90 -2.93 0.46", "Al 3.24 -2.29 -1.80", "Sb -1.79 3.72 -1.54", "Sb -4.11 0.45 -1.54", "Al -0.55 -2.15 -3.97", "Al 1.85 1.24 -3.97", "Sb -0.69 0.49 4.62", "Al 3.22 -2.28 2.64"]}}, "notes_on_the_results": {"doubts": ["Atoms over two bonds from the defect moved by up to 1.1 Å, so the core has shifted or been rebuilt, and the value holds for one defect in each 17 Å of line."]}, "run_times": ["r²SCAN relaxation of the host alone in the dipole's cell, with a search for lower electronic states, in our DFT code (576 atoms): 659 s on 32 vCPUs (AMD EPYC).", "a search of a defect's sites and shapes, with the learned potential PET-MAD, 2 runs (576 atoms): 265 to 389 s each on 16 vCPUs (AMD EPYC, Intel Xeon).", "r²SCAN relaxation of the defect in the dipole's cell, with a search for lower electronic states, in our DFT code, 33 runs (576 atoms): 35 to 273 s each on one H100.", "relaxations with a learned potential, and not DFT, 11 runs (576 atoms): 3 to 10 s each on one shared H100.", "r²SCAN relaxation of the host after the guest has left, in the dipole's cell, with a search for lower electronic states, in our DFT code, 10 runs (576 atoms): 39 to 102 s each on one H100.", "HSE06 single point of the defect in the dipole's cell, with a search for lower electronic states, in our DFT code, 5 runs (576 atoms): 68 to 75 s each on one H100.", "HSE06 single point of the host alone in the dipole's cell, with a search for lower electronic states, in our DFT code (576 atoms): 63 s on one H100.", "r²SCAN relaxation of carriers that the clean core traps, in the dipole's cell, with a search for lower electronic states, in our DFT code, 2 runs (576 atoms): 35 to 84 s each on one H100.", "HSE06 single point of carriers that the clean core traps, in the dipole's cell, with a search for lower electronic states, in our DFT code (576 atoms): 69 s on one H100.", "dielectric-dependent r²SCAN hybrid single point of the defect in the dipole's cell, with a search for lower electronic states, in our DFT code (576 atoms): 96 s on one H100.", "dielectric-dependent r²SCAN hybrid single point of the host alone in the dipole's cell, with a search for lower electronic states, in our DFT code (576 atoms): 90 s on one H100.", "r²SCAN relaxation of the host alone in the perfect supercell, with a search for lower electronic states, in our DFT code (576 atoms): 31 s on one H100.", "r²SCAN relaxation of the defect in the perfect supercell, with a search for lower electronic states, in our DFT code, 15 runs (576 atoms): 38 to 284 s each on one H100.", "HSE06 single point of the defect in the perfect supercell, with a search for lower electronic states, in our DFT code, 4 runs (576 atoms): 68 to 78 s each on one H100.", "HSE06 single point of the host alone in the perfect supercell, with a search for lower electronic states, in our DFT code (576 atoms): 67 s on one H100.", "dielectric-dependent r²SCAN hybrid single point of the defect in the perfect supercell, with a search for lower electronic states, in our DFT code (576 atoms): 106 s on one H100.", "dielectric-dependent r²SCAN hybrid single point of the host alone in the perfect supercell, with a search for lower electronic states, in our DFT code (576 atoms): 93 s on one H100."]}